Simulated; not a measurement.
{"film": "TiSi2", "face": "C49-TiSi₂(021)", "precursor": "TiI4", "co_reactants": ["SiH3Cl"], "about": "A calculated cycle of thermal atomic layer deposition (ALD), in growth on one face of the film itself, so it says nothing of nucleation on another material. Its values are calculated, and use a measurement only where they say so. The precursor and the process may never have been tried, and volatility wasn't calculated. * marks an adsorbed species, (g) a gas and (s) a solid. Formulas show which atoms are joined, and no multiple bonds.", "caveat": "In rev-vdW-DF2's tests of this slab with Cl, CO and an adatom, a finer k-mesh than the energies' moved an energy of adsorption by up to 0.010 eV (0.7%), a wider cell (where the site was the same) by 0.01 eV (0.8%), and more held layers by 0.04 eV (3.3%), where the percentages are of those energies' mean size. By rev-vdW-DF2's static energies this ending would take up more Si even at the film's Si-poor limit, so a lone fragment here binds to a face that would probably be partly covered. The solid TiSi2 of a cycle's reactions is the usual form, against which this one's static energy is -0.015 eV an atom in rev-vdW-DF2. The film is taken to be this form of the crystal, though it may grow in another, or be amorphous.", "series": ["Thermal ALD on C49-TiSi₂(021) with SiH3Cl, in which the metal's precursor changes", "Thermal ALD on C49-TiSi₂(021) from TiI4, in which the co-reactant changes", "Thermal ALD from TiI4 and SiH3Cl, in which the film or its face changes"], "conditions": "TiI4 at 10 Pa for 2 s, then SiH3Cl at 100 Pa for 10 s, each followed by 5 s in vacuum.", "method": {"slab": "The slab was cut from the crystal at rev-vdW-DF2's lattice (a = 3.537, b = 13.585, c = 3.572 Å), and is 8.6 Å thick, with its lowest 56% of atoms held and Si outermost. In rev-vdW-DF2 it had the lowest surface energy, by only 0.1%, of 34 endings of 9 low-index faces that aren't polar, each in its smallest cell, at chemical potentials midway between those of the film's equilibria with its two neighbouring solids.", "dft": "Plane-wave PAW DFT in our DFT code. Each adsorbed fragment and each step was calculated alone on a slab about 11 to 14 Å wide. Learned potentials proposed poses and paths, and rev-vdW-DF2 gave the structures and the adsorbates' harmonic vibrations. r²SCAN+rVV10, optB88-vdW and RPBE are single points on those. optB88-vdW is close kin to rev-vdW-DF2, so their agreement shows little. RPBE has no dispersion, and can leave a molecule unbound on those structures, which acts as a false barrier to its landing, so its kinetics means little for bulky precursors.", "network": "The steps were listed by rule: the loss of each ligand, the scissions of small fragments, chosen transfers of H and of ligands, and the ways to volatile products. A step outside that list may be faster. A metal complex or silane that any of our cycles doses is taken only in the pose in which it lands, even where a step makes it on the face. Some have a form that is lower by 0.2 to about 2 eV, so such a step can be far too slow.", "rates": "Harmonic transition-state theory, on the adsorbates' own modes less a saddle's lowest, with those under 50 cm⁻¹ raised to that, and ideal gases with their full entropy. There's no tunnelling, and equivalent paths count once. Diffusion and a molecule's landing in its adsorbed state are assumed to have no barrier. An atom joins or leaves a solid, with no barrier, as a bare adatom. On a flat face a lone one usually lies well above the solid, so the last ligand may leave more easily at a real step or island. A metal atom can also do so with one of the face's O, as at a kink, and in a further run with one halogen. Either can give etching, which may or may not be real. Where DFT's layers of a compound film's own elements, or of Al or Zn, gather into islands, atoms also pass straight between those and the solids, which can speed etching as well as growth, though a step's values are a lone adatom's. Other atoms first have to leave theirs.", "simulation": "Our own mean-field rate equations, with 15 sites a nm² and nothing fitted to measurements, ran from the clean face for up to 100 cycles. Residues can go on building up for thousands, so even a growth that isn't marked as still changing may later fall, or stop. By-products never return, one with a metal, Si or B but no C or H leaves no faster than its vapour pressure in that functional allows (where it isn't also a reactant, and the calculated solids and 100 Pa of O2 can make it up; RPBE's is often many powers of ten above the others', and can give false etching), and the face keeps its structure. In a cycle, residues stay on top and block the face, and a solid that their chemical potentials favour is only noted. The precursor was also run by itself, on the steps that all its cycles on this face share, and once more with its metal's carbides, nitrides, oxides and phosphides free to grow and one atomic layer of the film within reach. Any carbon of its own can also become graphite, with no barrier, in a third such run, and in no other. In those three its own O, and its N except on a nitride, are crowded as its other fragments are. No other solid has a surface of its own, so the model can miss the growth of an oxide that ends a real window. The cycles ended sooner only where they repeated exactly, or were very slow to integrate. Any others are marked as still changing if their deposit varied by over 5% plus 0.005 atoms a nm² in the last 30, unless they swing. A swing's mean can depend on the time steps. The metal and each calculated compound of the film's two elements can grow, with no barrier to nucleation or to mixing, though a bare metal atom reaches a compound only through its pure solid, and one atomic layer of the earlier film can react in each cycle, or in the whole of a reactant's run by itself. Many windows rest on that depth. Si or B that nothing takes up stays adsorbed, so its dose limits itself by assumption. Bare foreign adatoms that are under 1e-20 a site name no solid, unless the face also holds islands of them, or bare carbon chains. A gas whose solids weren't calculated is assumed to have another halide's vapour pressure: TiI3 takes TiBr3's. In rev-vdW-DF2 at 300 °C, 37 pairs of one metal's like chlorides, bromides and iodides, of which at least one was under 100 Pa, differed by a mean 0.8 powers of ten (6% of the free energy of vaporisation), and Mo's and Rh's fluorides by up to 4.", "crowding": "A fragment's binding weakens as in DFT's layers of it, or of one with the same two or more atoms other than H, and steeply beyond the densest, which a small cell can make too sharp for a large ligand. Any other, and NH3, is raised by the layer's spreading pressure times its van der Waals footprint, and if it's volatile by at most its binding. Any attraction in DFT's layers is left out, unless single atoms gather into islands. A gas with a calculated vapour pressure counts as volatile above 1e-4 Pa, a sharp switch that can itself start or stop the growth. Only this cycle's own layers lend their curves, so another cycle on this face may crowd the same fragment differently. A molecule that may lie on top of the layer takes almost no room, so one that evaporates slowly can pile up past a layer. A metal complex's saddle is raised as its reactants are, and any other by the mean of its two sides. There are no hydrogen bonds between unlike species, so NH3 and H2O are hindered too much. In 5678 of our rev-vdW-DF2 calculations of a fragment or a saddle in a layer of another, made after this rule was chosen, the mean rise was 0.52 eV, and 0.80 eV by this rule, whose mean error was 0.50 eV (77% of the rises' mean size). 40% of those layers were of O, CO, Cl or F, and 75% on pure metals. A full layer can jam, since a step's products need their whole size in it, which can give a false lack of growth. Growth can be very sensitive to those sizes: making one residue 7% smaller cut one cycle's a hundredfold, and giving fragments that differ only in H their own sizes, in place of one, moved some onsets by over 200 K, in several functionals alike. The model also assumes that H crowds only H, that bare metal atoms crowd only each other, that a co-reactant's own O, N, halogen, Si, B, Al or Zn species crowd only each other (but for O beside a halide or oxide precursor), and that all the rest crowd each other. In DFT's layers those groups do crowd each other. The assumption stands in for a real layer's defects and for reactions on top of it, so the groups' amounts can add up to more than a real face holds. One further run has a single group."}, "checks_against_measurements": ["This model missed our pass mark against published processes (70% of each outcome right, and temperatures within 50 K, better than guessing their median and 75% in order). So did an earlier version, whose cases guided its changes. It ran at its own doses, on flat faces, and is fitted to no case, but wasn't built blind to any. Growth counted, self-limited or not, at any temperature that the paper tried, unless one foreign solid stayed favoured. The figures are rev-vdW-DF2's. Its new cases are too few for a pass. Of 6 processes that grew the metal, it grew it in 3, but all of those are just old cases with one more dose. In 6 that grew an oxide or a nitride, it grew no metal, but nothing else either. For 7 precursors, its temperatures of decomposition were a mean 219 K from the published ones (42% of the absolute temperature; +162 K with its sign), or 120 K (23%; +40 K) if their carbon can become graphite, against 85 K for guessing their median. Many of the published ones are only upper bounds, and one is disputed. On the old cases, which are no test of the changes, it grew the metal in 19 of the 24 that did (RPBE in 4, and rev-vdW-DF2 in 2 if every adsorbate crowds every other), and wrongly in 3 of the 11 that didn't. It was off by 78 K (16%; +58 K) in 18 lowest reported temperatures of growth, against 47 K for guessing, and by 267 K (50%; +255 K) in 8 of decomposition, or 126 K (24%; +37 K) with graphite, against 86 K. Temperatures outside 50 to 650 °C count as those ends, and without graphite 9 of the 15 precursors didn't decompose below 650 °C. Most of the processes that grew the metal burn the ligands of Ru, Rh or Ir, and none confirms the model's growth from a chloride, or of a silicide or an aluminide.", "The model also missed our pass mark on published processes for Co, Cu, Ni, Pt, W and four nitrides, with no silicide or aluminide among them. They were listed beforehand, but the model was then changed after runs on closely related cycles, and a few weren't calculated. In rev-vdW-DF2 it grew the metal in 13 of 15 that did (7 if every adsorbate crowds every other, and 4 in RPBE), though two of those were only a Cu precursor's own decomposition. The count stayed at 13 until more of nitrogen's steps were added, which made it 14, but that came after these results had been seen, so the gain is no test. It grew the metal in just 2 of 12 more that had been set aside as poorer tests. It grew a conducting nitride in 2 of 10 that did, and only from 450 °C. Of 28 that gave an oxide, another nitride or nothing, it wrongly grew the conductor in 11 (4 with that crowding), and nothing in 14. With O₂ or O₃ as the only co-reactant, all 12 processes of Co, Cu, Ni and W really gave oxides, but it gave the metal in 7. It was off by a mean 122 K (23% of the absolute temperature; +89 K with its sign) in 11 lowest reported temperatures of growth, most of all on the nitrides, against 79 K for guessing their median. In 11 temperatures of decomposition, many only bounds and none on Cu or Ni, it was off by 264 K (51%; +264 K), or 135 K (26%; +84 K) with graphite, against 66 K. Those figures count as 650 °C the 2 that didn't grow below that, and the 7 that didn't decompose (1 with graphite).", "Against the tabulated enthalpies of 26 whole reactions of 12 precursors (halides, carbonyls and RuO₄), for each molecule of precursor, the mean absolute error was 1.57 eV (47% of the mean size) in rev-vdW-DF2, 1.59 (47%) in r²SCAN+rVV10, 1.94 (57%) in optB88-vdW and 1.76 (52%) in RPBE. Every one was too far uphill in every method, so the methods' spread doesn't show this error. VASP repeated three of them in all but RPBE, and was a further 0.05 to 0.36 eV uphill (2% to 13% of the error). In rev-vdW-DF2, 93 differences between them of over 0.3 eV (5.1 on average) were 15% off, and 95% had the right sign. So rev-vdW-DF2 missed our pass mark (0.5 eV and 15%). For 3 that burn two precursors' ligands, the mean absolute error was 5.53 eV (8.9% of the mean size) in rev-vdW-DF2, 4.46 (7.1%) in r²SCAN+rVV10, 5.67 (9.1%) in optB88-vdW and 4.88 (7.8%) in RPBE. So rev-vdW-DF2 missed our pass mark (the same).", "Against 15 barriers of small molecules on Ru, Rh, Ir and NiAl, derived from measurements (three are those of functionals that match molecular beams, one of them RPBE), the mean absolute error was 0.41 eV (46% of the mean size) in rev-vdW-DF2, 0.50 (55%) in r²SCAN+rVV10, 0.35 (39%) in optB88-vdW and 0.16 (18%) in RPBE. On average rev-vdW-DF2 put the 7 from the gas 0.56 eV (77%) too low, the 5 splittings on the surface 0.29 eV (31%) too low and the 3 recombinations 0.28 eV (22%) too high. In rev-vdW-DF2, 29 differences between them of over 0.2 eV (0.87 on average) were 58% off, and 86% had the right sign. So rev-vdW-DF2 missed our pass mark (0.2 eV and 25%, with differences under 50% off and 85% right in sign). RPBE met it. Trends between faces are barely tested. No measured case had a halogen, a precursor or a large ligand, or was on Mo or a silicide.", "Against 9 binding energies of H, O and small molecules on Ru, Rh and Ir, derived from measurements, the mean absolute error was 0.33 eV (29% of the mean size) in rev-vdW-DF2, 0.49 (43%) in r²SCAN+rVV10, 0.33 (29%) in optB88-vdW and 0.29 (25%) in RPBE. In rev-vdW-DF2, all of them were too strong. RPBE's error is mostly that of NH₃ and two alkanes, which it binds too weakly or not at all. In rev-vdW-DF2, 7 differences between them of over 0.2 eV (0.61 on average) were 25% off, and 100% had the right sign. So rev-vdW-DF2 missed our pass mark (0.2 eV and 25%, with differences under 50% off and 85% right in sign). Trends between faces are barely tested. No measured case had a halogen, a precursor or a large ligand, or was on Mo or a compound."], "this_network": {"fragments": 48, "steps": {"with a saddle": 59, "with no saddle on their lowest proposed path": 3, "with an estimated top": 4, "dropped, since a fragment of theirs falls apart by itself": 2}, "layers": 8}, "how_steps_are_given": "Each functional's list is the reaction energy and the barrier (electronic, in eV), and log10 of the rate constant per second at 200, 300 and 400 °C. All are for the bare face, and count from reactants that lie apart, so crowding changes them. A rate is the constant times each reactant's coverage, and a landing's is for one site at its dose's pressure. The bonds and the prefactor are rev-vdW-DF2's, and the prefactor goes with the electronic barrier at 300 °C. The lists of fastest steps rank only scissions, chosen transfers and desorption, and not additions or most other reverse steps, which may be faster.", "cycle": {"simulation": "rev-vdW-DF2's at 325 °C", "outcome": "self-limited growth", "its last cycle's balance for each Ti atom, to two figures, without traces but with side reactions, which an endless supply of gas can make huge": "TiI4(g) + 8 SiH3Cl(g) → TiSi2(s) + 4 SiCl2(g) + 2 SiI2(g) + 12 H2(g)", "route": "One closed route along that cycle's net flows, for one unit of TiSi2. Others run beside it, so its net reaction needn't be the balance.", "net": {"reaction": "TiI4(g) + 8 SiH3Cl(g) → TiSi2(s) + 4 SiCl2(g) + 2 SiI2(g) + 12 H2(g)", "electronic energy, and free energy at 200, 300 and 400 °C with each gas at 1 bar, in eV": {"rev-vdW-DF2": [7.48, 1.59, 0.51, -0.6], "r²SCAN+rVV10": [9.76, 3.87, 2.78, 1.68], "optB88-vdW": [8.09, 2.2, 1.11, 0.01], "RPBE": [7.87, 1.98, 0.89, -0.21]}, "agreement": "The functionals agree on the sign at 300 °C, where they differ by up to 2.27 eV, or 172% of its mean size.", "by_other_methods": {"about": "Enthalpy at 298 K, partly from measurement. The gases and the solid's free atoms are in each method, in Gaussians, with rev-vdW-DF2's vibrations. The atoms condense by their elements' measured enthalpies of sublimation (CRC Handbook, 2000), and a compound forms from its elements in rev-vdW-DF2. It has no spin–orbit coupling, whose lowering of a heavy atom would put deposition further downhill. No rate or simulation uses it. Against the tabulated enthalpies of 12 reductions of gaseous halides and oxides by H₂, the mean absolute error was 0.46 eV (20% of the mean size) in ωB97M-V, 0.55 (23%) in ωB97M(2) and 0.35 (15%) in CCSD(T). So ωB97M-V missed our pass mark (0.5 eV and 15%). On the 26 reactions by which the slabs' methods were checked, the mean absolute error was 0.72 eV (21% of the mean size) in ωB97M-V, 0.85 (25%) in ωB97M(2) and 0.32 (9.4%) in CCSD(T). On the 3 that burn ligands, the mean absolute error was 1.68 eV (2.7% of the mean size) in ωB97M-V, 1.68 (2.7%) in ωB97M(2) and 0.32 (2.1%) in CCSD(T) (on the 1 that gave a value). No scored case had Rh or Ir.", "enthalpy_at_25_°C_eV": {"CCSD(T)": 7.95, "ωB97M-V": 6.89, "ωB97M(2)": 8.22}}}, "doses": [{"dose": "TiI4", "sum": "TiI4(g) + 4 Si* → TiSi2(s) + 2 SiI2(g)", "steps": [{"step": "TiI4(g) → TiI4*", "rev-vdW-DF2": [-2.01, 0.0, 3.5, 3.5, 3.5], "r²SCAN+rVV10": [-2.07, 0.0, 3.5, 3.5, 3.5], "optB88-vdW": [-1.94, 0.0, 3.5, 3.5, 3.5], "RPBE": [-0.15, 0.0, -0.7, -0.7, -0.7]}, {"step": "TiI4* → TiI3* + I*, with no saddle by assumption", "note": "Many starts of TiI4* fell apart as they relaxed on the learned potential PET-MAD, so the simulation lets it split and rejoin with no saddle, beside any path that has one. DFT didn't test that.", "reaction_energy_eV": {"rev-vdW-DF2": -0.66, "r²SCAN+rVV10": -0.62, "optB88-vdW": -0.51, "RPBE": -0.58}}, {"step": "TiI3* → TiI2* + I*", "rev-vdW-DF2": [-0.39, 0.24, 9.9, 10.4, 10.7], "r²SCAN+rVV10": [-0.5, 0.29, 9.4, 10.0, 10.3], "optB88-vdW": [-0.39, 0.24, 10.0, 10.4, 10.7], "RPBE": [-0.57, 0.18, 10.6, 10.9, 11.1], "bonds_at_the_saddle": "Ti–I 3.08 Å", "log10_prefactor": 12.5}, {"step": "TiI2* → TiI* + I*", "rev-vdW-DF2": [-0.17, 0.41, 8.0, 8.7, 9.3], "r²SCAN+rVV10": [-0.29, 0.45, 7.6, 8.4, 9.0], "optB88-vdW": [-0.18, 0.41, 8.0, 8.8, 9.3], "RPBE": [-0.21, 0.45, 7.5, 8.4, 9.0], "bonds_at_the_saddle": "Ti–I 2.97 Å", "log10_prefactor": 12.4}, {"step": "TiI* → Ti* + I*", "rev-vdW-DF2": [0.5, 0.76, 4.2, 5.6, 6.6], "r²SCAN+rVV10": [0.49, 0.85, 3.2, 4.8, 5.9], "optB88-vdW": [0.58, 0.79, 3.8, 5.3, 6.3], "RPBE": [0.71, 1.06, 1.0, 2.9, 4.3], "bonds_at_the_saddle": "Ti–I 3.01 Å", "log10_prefactor": 12.3}, {"step": "Si* + I* → SiI*", "times": "2", "rev-vdW-DF2": [0.3, 0.7, 4.7, 6.0, 7.0], "r²SCAN+rVV10": [0.35, 0.83, 3.4, 5.0, 6.0], "optB88-vdW": [0.33, 0.76, 4.1, 5.5, 6.5], "RPBE": [0.04, 0.52, 6.7, 7.7, 8.4], "bonds_at_the_saddle": "Si–I 3.19 Å", "log10_prefactor": 12.2}, {"step": "SiI* + I* → SiI2*", "times": "2", "rev-vdW-DF2": [0.86, 0.86, 3.2, 4.8, 6.0], "r²SCAN+rVV10": [1.04, 1.04, 1.3, 3.2, 4.6], "optB88-vdW": [0.79, 0.79, 4.0, 5.5, 6.5], "RPBE": [0.97, 0.98, 2.0, 3.8, 5.1], "bonds_at_the_saddle": "Si–I 3.16 Å", "log10_prefactor": 12.4}, {"step": "SiI2* → SiI2(g)", "times": "2", "rev-vdW-DF2": [2.36, 2.36, -7.1, -2.9, 0.0], "r²SCAN+rVV10": [2.58, 2.58, -9.4, -4.8, -1.6], "optB88-vdW": [2.27, 2.27, -6.1, -2.1, 0.7], "RPBE": [1.3, 1.3, 4.2, 6.5, 8.0], "log10_prefactor": 17.9}, {"step": "Ti* → Ti(s)", "reaction_energy_eV": {"rev-vdW-DF2": 0.47, "r²SCAN+rVV10": 0.6, "optB88-vdW": 0.43, "RPBE": 0.49}}, {"step": "1/2 Ti(s) + Si* → 1/2 TiSi2(s)", "times": "2", "reaction_energy_eV": {"rev-vdW-DF2": -0.81, "r²SCAN+rVV10": -0.82, "optB88-vdW": -0.71, "RPBE": -0.78}}]}, {"dose": "SiH3Cl", "sum": "8 SiH3Cl(g) → 4 SiCl2(g) + 12 H2(g) + 4 Si*", "steps": [{"step": "SiH3Cl(g) → SiH3Cl*", "times": "8", "rev-vdW-DF2": [-0.41, 0.0, 5.0, 5.0, 4.9], "r²SCAN+rVV10": [-0.4, 0.0, 5.0, 5.0, 4.9], "optB88-vdW": [-0.39, 0.0, 5.0, 5.0, 4.9], "RPBE": [0.22, 0.22, -0.8, -0.2, 0.3]}, {"step": "SiH3Cl* → SiH2Cl* + H*", "times": "8", "rev-vdW-DF2": [-0.99, 0.14, 11.4, 11.5, 11.6], "r²SCAN+rVV10": [-1.17, 0.14, 11.3, 11.5, 11.6], "optB88-vdW": [-0.94, 0.19, 10.8, 11.1, 11.3], "RPBE": [-0.86, 0.23, 10.4, 10.7, 11.0], "bonds_at_the_saddle": "Si–H 1.75 Å", "log10_prefactor": 12.7}, {"step": "SiH2Cl* → SiHCl* + H*", "times": "8", "rev-vdW-DF2": [-0.15, 0.53, 8.1, 9.0, 9.6], "r²SCAN+rVV10": [-0.27, 0.63, 7.1, 8.2, 8.9], "optB88-vdW": [-0.11, 0.55, 7.9, 8.8, 9.5], "RPBE": [-0.19, 0.59, 7.5, 8.5, 9.2], "bonds_at_the_saddle": "Si–H 2.23 Å", "log10_prefactor": 13.7}, {"step": "SiHCl* → SiCl* + H*", "times": "8", "rev-vdW-DF2": [-0.48, 0.24, 11.1, 11.5, 11.7], "r²SCAN+rVV10": [-0.5, 0.36, 9.9, 10.5, 10.9], "optB88-vdW": [-0.36, 0.36, 9.8, 10.4, 10.8], "RPBE": [-0.42, 0.31, 10.4, 10.9, 11.2], "bonds_at_the_saddle": "Si–H 2.17 Å", "log10_prefactor": 13.6}, {"step": "SiCl* → Cl* + Si*", "times": "4", "rev-vdW-DF2": [-0.18, 0.71, 5.0, 6.3, 7.2], "r²SCAN+rVV10": [-0.22, 0.82, 3.9, 5.4, 6.4], "optB88-vdW": [-0.23, 0.74, 4.7, 6.0, 7.0], "RPBE": [0.05, 0.78, 4.3, 5.7, 6.7], "bonds_at_the_saddle": "Si–Cl 2.57 Å", "log10_prefactor": 12.6}, {"step": "SiCl* + Cl* → SiCl2*", "times": "4", "rev-vdW-DF2": [0.72, 1.12, 0.7, 2.8, 4.3], "r²SCAN+rVV10": [0.73, 1.32, -1.5, 1.0, 2.7], "optB88-vdW": [0.6, 1.06, 1.4, 3.3, 4.7], "RPBE": [0.56, 1.22, -0.4, 1.9, 3.5], "bonds_at_the_saddle": "Si–Cl 2.38 Å", "log10_prefactor": 12.6}, {"step": "SiCl2* → SiCl2(g)", "times": "4", "rev-vdW-DF2": [2.13, 2.13, -4.8, -1.1, 1.5], "r²SCAN+rVV10": [2.53, 2.53, -9.1, -4.6, -1.5], "optB88-vdW": [2.08, 2.08, -4.3, -0.7, 1.9], "RPBE": [1.49, 1.49, 2.0, 4.5, 6.3], "log10_prefactor": 17.6}, {"step": "2 H* → H2*", "times": "12", "note": "Its top is the highest of several saddles.", "rev-vdW-DF2": [0.77, 0.95, 3.6, 5.5, 6.8], "r²SCAN+rVV10": [0.99, 1.16, 1.5, 3.7, 5.3], "optB88-vdW": [0.72, 0.92, 4.0, 5.9, 7.1], "RPBE": [0.57, 0.84, 4.9, 6.5, 7.7], "bonds_at_the_saddle": "H–H 0.77 Å", "log10_prefactor": 13.9}, {"step": "H2* → H2(g)", "times": "12", "rev-vdW-DF2": [0.05, 0.05, 11.1, 11.0, 11.0], "r²SCAN+rVV10": [0.04, 0.04, 11.2, 11.1, 11.0], "optB88-vdW": [0.06, 0.06, 11.0, 10.9, 10.9], "RPBE": [-0.01, 0.0, 11.7, 11.5, 11.4], "log10_prefactor": 11.5}]}]}, "competing_reactions": {"fastest_steps_of_each_reactant_and_ligand": {"TiI4*": [{"step": "TiI4* → TiI3* + I*", "rev-vdW-DF2": [-0.66, 0.03, 12.6, 12.7, 12.7], "r²SCAN+rVV10": [-0.62, 0.08, 12.0, 12.2, 12.3], "optB88-vdW": [-0.51, 0.13, 11.6, 11.8, 12.0], "RPBE": [-0.58, 0.06, 12.3, 12.4, 12.5], "bonds_at_the_saddle": "Ti–I 3.59 Å", "log10_prefactor": 12.9}, {"step": "TiI4* + Si* → TiI3* + SiI*", "rev-vdW-DF2": [-0.37, 0.41, 8.0, 8.7, 9.3], "r²SCAN+rVV10": [-0.27, 0.42, 7.9, 8.7, 9.3], "optB88-vdW": [-0.18, 0.37, 8.5, 9.2, 9.6], "RPBE": [-0.54, 0.13, 11.0, 11.2, 11.4], "bonds_at_the_saddle": "Ti–I 3.54 Å, I–Si 2.56 Å", "log10_prefactor": 12.4}, {"step": "TiI4* → TiI4(g)", "rev-vdW-DF2": [2.01, 2.01, -2.5, 1.0, 3.4], "r²SCAN+rVV10": [2.07, 2.07, -3.2, 0.4, 3.0], "optB88-vdW": [1.94, 1.94, -1.8, 1.6, 4.0], "RPBE": [0.15, 0.15, 13.0, 13.1, 13.1], "log10_prefactor": 18.6}], "SiH3Cl*": [{"step": "SiH3Cl* → SiH3Cl(g)", "rev-vdW-DF2": [0.41, 0.41, 12.1, 12.7, 13.1], "r²SCAN+rVV10": [0.4, 0.4, 12.1, 12.7, 13.1], "optB88-vdW": [0.39, 0.39, 12.3, 12.8, 13.1], "RPBE": [-0.22, 0.0, 13.0, 13.1, 13.1], "log10_prefactor": 16.2}, {"step": "SiH3Cl* → SiH3* + Cl*", "note": "In DFT further bonds parted beyond its top.", "rev-vdW-DF2": [-1.29, 0.07, 11.9, 11.9, 11.9], "r²SCAN+rVV10": [-1.44, 0.1, 11.5, 11.6, 11.7], "optB88-vdW": [-1.24, 0.14, 11.1, 11.2, 11.3], "RPBE": [-1.02, 0.17, 10.7, 10.9, 11.1], "bonds_at_the_saddle": "Si–Cl 2.23 Å", "log10_prefactor": 12.5}, {"step": "SiH3Cl* → SiH2Cl* + H*", "values": "as above"}]}, "the_precursor_alone": {"about": "One dose and purge of the precursor on the clean face at 400 °C, in rev-vdW-DF2's simulation.", "gases_given_off_less_taken_up_per_nm2": {"TiI4(g)": -0.99, "TiI3(g)": 0.54, "SiI2(g)": 0.014, "I2(g)": 0.013, "I(g)": 0.0056}, "left_on_each_nm2": {"Si*": 3.8, "I*": 2.2}, "one_of_its_routes": "TiI4(g) → TiI3(g) + I*", "steps": [{"step": "TiI4(g) → TiI4*", "values": "as above"}, {"step": "TiI4* → TiI3* + I*, with no saddle by assumption", "values": "as above"}, {"step": "TiI3* → TiI3(g)", "rev-vdW-DF2": [3.08, 3.08, -13.6, -8.1, -4.3], "r²SCAN+rVV10": [2.84, 2.84, -11.2, -6.1, -2.5], "optB88-vdW": [2.88, 2.88, -11.5, -6.4, -2.8], "RPBE": [1.33, 1.33, 4.9, 7.2, 8.8], "log10_prefactor": 18.9}]}, "by_thermodynamics": {"about": "Each reactant's most favourable overall reaction by itself or with the film, whatever its rate, among the calculated solids and this network's gases, by rev-vdW-DF2's free energy at 300 °C.", "TiI4": "none", "SiH3Cl": {"reaction": "1/4 TiSi2(s) + SiH3Cl(g) → 3/2 Si(s) + 1/4 TiCl4(g) + 3/2 H2(g)", "electronic energy, and free energy at 200, 300 and 400 °C with each gas at 1 bar, in eV": {"rev-vdW-DF2": [-0.28, -0.62, -0.68, -0.75], "r²SCAN+rVV10": [-0.23, -0.58, -0.64, -0.7], "optB88-vdW": [-0.35, -0.69, -0.76, -0.82], "RPBE": [-0.1, -0.44, -0.5, -0.57]}, "agreement": "The functionals agree on the sign at 300 °C, where they differ by up to 0.26 eV, or 40% of its mean size."}}, "decomposition_in_the_gas": {"method": "Single points in Gaussian bases in our DFT code, on PBE0-D3(BJ) structures, for the single steps that a search with the learned potential OrbMol-v2 found likeliest. Saddles have transition-state theory's rates, and bonds that break without one a ceiling, from rejoining at every collision. The rates are for 10 Pa of the vapour in 100 Pa of N2, and are forward ones alone, so less is lost where the products rejoin. Surfaces, chains and routes of several steps aren't counted, and can be far faster. Against 5 measured rates of silanes' and aluminium alkyls' eliminations at high pressure, the rates were off by a mean factor of 18.1 in ωB97M-V, 19.8 in PBE0-D3(BJ) and 86.0 in r²SCAN-D4. As free-energy barriers, in ωB97M-V, 8 differences between them of over 0.2 eV (0.68 on average) were 29% off, and 100% had the right sign. So ωB97M-V missed our pass mark (tenfold, with differences under 50% off and 85% right in sign). No transition metal's rate was checked, nor the slowing at low pressure. These rates aren't in the simulation.", "TiI4": {"fastest_at_400_°C": "TiI4 → TiI3 + I", "doubts": ["Some of these results are doubtful; see the notes after them."], "log10 of a ceiling on the calculated channels' forward rate per second at 200, 300 and 400 °C": {"ωB97M-V": [-5.8, -2.7, -0.6], "PBE0-D3(BJ)": [-9.5, -5.7, -3.1], "r²SCAN-D4": [-12.3, -7.9, -4.9], "ωB97M(2)": [-12.8, -8.3, -5.2], "CCSD(T)": [-11.4, -7.2, -4.3]}, "notes_on_the_results": {"doubts": ["ωB97M-V's energy of TiI4 → TiI3 + I is 59 kJ/mol below CCSD(T)'s 280 (both electronic), so the main value is unsure."]}}, "SiH3Cl": {"fastest_at_400_°C": "SiH3Cl → SiHCl + H2", "log10 of the calculated channels' forward rate per second at 200, 300 and 400 °C": {"ωB97M-V": [-16.1, -11.2, -7.7], "PBE0-D3(BJ)": [-14.9, -10.2, -6.9], "r²SCAN-D4": [-14.4, -9.8, -6.6], "ωB97M(2)": [-17.2, -12.1, -8.5], "CCSD(T)": [-16.5, -11.5, -8.0]}}}}, "simulated_growth": {"about": "Simulated every 25 °C. Growth is the metal's atoms a nm² in the last cycle, and counts from 0.15. It's unlimited, as in chemical vapour deposition, if it's over 30 or if a dose of the precursor by itself still deposits over a quarter as much after 200 to 1,900 s of it, on the shared steps, which lack any traps or routes that this cycle's add. That deposit may then still be changing, by tenfold or more. What one reactant deposits otherwise is named at about that share, and etching is a net loss of the metal. Such rates assume an endless supply of gas. Self-limited growth needn't be saturated, since the cycle may clear the residues that stop a reactant by itself. A window is where growth is self-limited, the metal's share of the deposit is within 9 at.% of the film's, the precursor doesn't go on depositing with its residues, and no foreign solid is named. One is named only if it's favoured at the end of every dose (in unlimited growth, of the precursor's), among the elements and the incomplete set of compounds, nearly all binary, that were calculated. The face also has to hold over one atom a nm² of each of its foreign elements, even if only in whole ligands, so a solid may be favoured within a window too. Of several, the one that gains most for each of its atoms is named, though another may be more stable. All four functionals put every checked deposition from a halide, a carbonyl or RuO4 too far uphill, by about half of its enthalpy's mean size, so a lack of growth, or etching, may be false even where they agree.", "doubt": "Up to 400 °C the film is etched as TiI3 (which is assumed to be as volatile as TiBr3) in only some functionals (400 °C in RPBE), so that may be their error.", "rev-vdW-DF2": {"°C": [100, 150, 200, 250, 300, 350, 400], "Ti in a cycle": [0, 0, 0.066, 0.46, 1.2, 1.2, 1.7], "Si in a cycle": [0, 0.0055, 0.13, 0.91, 2.4, 2.4, 3.4], "Ti from the precursor alone": [0.014, 0, 0, 0, 0, -0.016, "etches all within reach"], "at_200_°C_where_the_cycles_give_no_growth": {"left_on_each_nm2": {"Si*": 13, "I*": 6.2, "SiI*": 0.67}, "most_limiting_step": "SiH3Cl* → SiH2Cl* + H*, in the dose and purge of SiH3Cl. Its barrier on the bare face is 0.14 eV. Made ten times faster both ways, it raises the growth a few cycles later from 0.066 to 0.14, the most of 8 tried that pile up no residue. Over the last 20 of 200 more cycles the mean growth is 0.14 with that haste, and 0.066 without."}}, "r²SCAN+rVV10": {"°C": [100, 150, 200, 250, 300, 350, 400], "Ti in a cycle": [0, 0, 0, 0.029, 0.17, 0.67, 0.74], "Si in a cycle": [0.0077, 0, 0, 0.059, 0.34, 1.4, 1.5], "Ti from the precursor alone": [0, 0, 0, -0.015, -0.013, "etches all within reach", "etches all within reach"], "still_changing_in_the_last_cycle": "125 and 225 °C", "at_275_°C_where_the_cycles_give_no_growth": {"left_on_each_nm2": {"Si*": 11, "I*": 6.0, "SiI*": 1.6}, "most_limiting_step": "SiH3Cl* → SiH2Cl* + H*, in the dose and purge of SiH3Cl. Its barrier on the bare face is 0.14 eV. Made ten times faster both ways, it raises the growth a few cycles later from 0.079 to 0.19, the most of 8 tried that pile up no residue. Over the last 20 of 200 more cycles the mean growth is 0.19 with that haste, and 0.079 without."}}, "optB88-vdW": {"°C": [100, 150, 200, 250, 300, 350, 400], "Ti in a cycle": [0, 0, 0.08, 0.51, 0.68, 0.94, 1.3], "Si in a cycle": [0, 0.009, 0.16, 1.0, 1.4, 1.9, 2.6], "Ti from the precursor alone": [0.0084, 0, 0, 0, 0, -0.026, "etches all within reach"], "still_changing_in_the_last_cycle": "100 °C", "at_200_°C_where_the_cycles_give_no_growth": {"left_on_each_nm2": {"Si*": 14, "I*": 6.2, "SiI*": 0.33}, "most_limiting_step": "SiI2* → SiI2(g), in the dose and purge of SiH3Cl. Its barrier on the bare face is 2.27 eV. Made ten times faster both ways, it raises the growth a few cycles later from 0.08 to 0.18, the most of 8 tried that pile up no residue. Over the last 20 of 200 more cycles the mean growth is 0.18 with that haste, and 0.08 without."}}, "RPBE": {"outcomes": {"50 to 375 °C": "no growth of TiSi2", "400 to 575 °C": "etching", "600 °C": "no growth of TiSi2", "625 to 650 °C": "self-limited growth, off the film's composition"}, "°C": [100, 150, 200, 250, 300, 350, 400], "Ti in a cycle": [0, 0, -0.013, -0.015, -0.032, -0.082, -0.16], "Si in a cycle": [0, 0, 0, -0.029, -0.063, -0.16, -0.31], "Ti from the precursor alone": [0, 0, -0.011, -0.014, -0.026, "etches all within reach", "etches all within reach"], "still_changing_in_the_last_cycle": "225 °C", "at_375_°C_where_the_cycles_give_no_growth": {"left_on_each_nm2": {"Si*": 3.8, "I*": 0.18}}}}, "one_simulated_cycle": {"about": "Cycle 4 of rev-vdW-DF2's simulation at 325 °C, on each nm². Only the largest amounts are given.", "doses": [{"dose": "TiI4", "gases_given_off_less_taken_up": {"SiI2(g)": 1.7, "TiI4(g)": -1.2, "I2(g)": 0.014, "TiI3(g)": 0.0068}, "left_after_its_purge": {"Si*": 9.7, "I*": 5.1, "SiI*": 0.92}, "change_in_solids": {"TiSi2(s)": 1.2}}, {"dose": "SiH3Cl", "gases_given_off_less_taken_up": {"H2(g)": 14, "SiH3Cl(g)": -9.5, "SiCl2(g)": 4.8, "SiI2(g)": 0.64, "TiI4(g)": 0.0084}, "left_after_its_purge": {"Si*": 15, "I*": 4.6}, "change_in_solids": {}}]}, "simulated_window_up_to_400_°C": {"rev-vdW-DF2": "225 to 400 °C", "r²SCAN+rVV10": "300 to 400 °C", "optB88-vdW": "225 to 400 °C", "RPBE": "none", "agreement": "The functionals disagree on whether there is one.", "rev-vdW-DF2, if every adsorbate crowds every other": "300 to 400 °C", "rev-vdW-DF2, if a metal atom can join or leave the film with one halogen, as at a kink": "225 to 400 °C"}}